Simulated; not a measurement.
{"formula": "Pt3BBi", "space_group": "C2/m", "property": "band gap", "method": {"name": "HSE06, without phonons or spin–orbit coupling, but for the values that name the coupling", "program": "dft", "known_error": "In our tests HSE06 closed several narrow gaps, of up to 0.3 eV, and an optical one of 0.75 eV. A zero can also be false where the real crystal has a lower symmetry."}, "structure": {"cell": {"a": 10.67, "b": 5.679, "c": 6.003, "beta": 115.91}, "sites": [["Pt", "4i", 0.0584, 0, 0.2552], ["Pt", "8j", 0.1891, 0.2473, 0.7452], ["B", "4i", 0.1601, 0, 0.0045], ["Bi", "4i", 0.421, 0, 0.7084]], "relaxed_in": "r²SCAN", "starting_structure": "a calculated one from the Alexandria database"}, "values": {"band_gap_eV": 0.0, "band_gap_with_spin_orbit_eV": 0.0}, "ground_state": {"method": "r²SCAN", "program": "dft", "energy_above_hull_meV_per_atom": 74, "band_gap_eV": 0.0, "band_gap_with_spin_orbit_eV": 0.0, "magnetic_order": "none"}, "notes_on_the_results": {"notes": ["When HSE06 is made self-consistent with spin–orbit coupling, there is still no gap."]}, "run_times": {"this_property": ["HSE06 single point with band energies (10 atoms, 100 k-points, bands at 10 k-points): 29 s on 16 vCPUs (AMD EPYC).", "r²SCAN+SOC single point with band energies (10 atoms, 180 k-points, with a search for the band edges over many further k-points): 22 s on 16 vCPUs (AMD EPYC).", "HSE06+SOC single point with band energies (10 atoms, 100 k-points, bands at 1 k-point): 2.2 min on 32 vCPUs (AMD EPYC).", "Together these used 86 vCPU-minutes."]}}